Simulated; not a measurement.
{"formula": "SrRh2Zn2", "space_group": "I4/mmm", "property": "electric field gradients and quadrupole couplings", "method": {"name": "r²SCAN", "program": "dft", "known_error": "In our tests on 74 crystals, 83 quadrupole couplings of various elements lay typically 10% from the measured ones, and within 25% four times in five, though small ones can be far off."}, "notes": ["The gradients are for atoms at rest. Vzz is the tensor's principal value of largest size. A coupling is the size of eQVzz/h, for the isotope's tabulated quadrupole moment Q (Stone, IAEA, INDC(NDS)-0833, 2021)."], "caution": "Some of these results are doubtful; see the notes after them.", "values": {"sites": {"Sr": {"Vzz_1e21_V_per_m2": 2.55, "asymmetry": 0.0, "isotope": "87Sr", "quadrupole_coupling_size_MHz": 18.8, "highest_NQR_line_MHz": 3.14}, "Rh": {"Vzz_1e21_V_per_m2": 3.31, "asymmetry": 0.0}, "Zn": {"Vzz_1e21_V_per_m2": 1.24, "asymmetry": 0.0, "Vzz_axis": "along c", "isotope": "67Zn", "quadrupole_coupling_size_MHz": 3.65, "highest_NQR_line_MHz": 1.09}}}, "structure": {"cell": {"a": 4.296, "c": 10.255}, "sites": [["Sr", "2a", 0, 0, 0], ["Rh", "4e", 0, 0, 0.3788], ["Zn", "4d", 0, 0.5, 0.25]], "relaxed_in": "r²SCAN", "starting_structure": "a calculated one from the Alexandria database"}, "ground_state": {"method": "r²SCAN", "program": "dft", "energy_above_hull_meV_per_atom": 86, "magnetic_order": "none"}, "notes_on_the_results": {"notes": ["At Sr and Rh, a coarser mesh of k-points may change the gradient by up to a quarter, or by 0.04 × 10²¹ V/m² where it is small."]}, "run_times": {"this_property": ["r²SCAN single point with electric field gradients, 2 runs (5 atoms): 11 s (2,025 k-points) and 24 s (4,096 k-points) on 4 vCPUs (AMD EPYC)."]}}